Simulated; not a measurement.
{"formula": "KPuGeS3", "space_group": "P2_1/m", "property": "magnetic ground state among collinear orders", "method": {"name": "r²SCAN+rVV10", "program": "dft", "known_error": "On compounds of Ce, Yb and the actinides in our tests, it told rightly whether a magnet has a net moment or is an antiferromagnet in 29 of 41, and gave moments to 30 of 43 that have no magnetic order."}, "notes": ["The moments are spins alone, and a site's is that within a sphere whose radius is about 0.4 of its atom's shortest bond.", "A label such as S1 counts that element's sites, in the structure's order.", "The values with spin–orbit coupling rest on a further run, with no atom moved and the spins started along c. All the others leave it out. A small change in an actinide's spin doesn't show that the coupling matters little.", "A partly filled 5f shell has several states in r²SCAN, and a calculation can end in one that is up to 0.1 eV per atom above the lowest, with another gap and another ranking of the magnetic orders.", "The moments on plutonium are the spins alone, without the orbital moment, which opposes the spin and is usually as large or larger. The real moments on plutonium, and their order, may be quite different, or they may vanish. With five 5f electrons plutonium's real moment is about 1 μB at most, and with six it is zero, so a larger spin here doesn't mean a larger real moment.", "r²SCAN puts the filled 5f levels of plutonium too high and the empty ones too low, so the real gap may be much wider than r²SCAN's.", "The ground state's two gaps alone don't show whether spin–orbit coupling has inverted the bands.", "With spin–orbit coupling a gap in r²SCAN+rVV10 is usually too narrow, unless the bands are inverted, so it needn't be nearer the real one than the gap without."], "caution": "Some of these results are doubtful; see the notes after them.", "values": {"magnetic_order": "ferromagnetic", "kind_of_order_is_decided_in_this_method": false, "net_moment_μB_per_formula_unit": 5.0, "magnetisation_T": 0.36, "site_moments_μB": {"Pu": 4.7, "S1": -0.03, "S2": -0.07}, "with_spin_orbit": {"sizes_of_spin_moments_μB": {"Pu": 4.53}, "net_spin_moment_μB_per_formula_unit": 4.86}, "without_it_on_the_same_k_points": {"sizes_of_spin_moments_μB": {"Pu": 4.7}, "net_spin_moment_μB_per_formula_unit": 5.0}, "list_of_orders": [{"order": "spins opposed in none of the Pu–Pu pairs at 3.91 Å, none at 4.07 Å, none at 7.48 Å and all at 8.26 Å", "energy_meV_per_magnetic_atom": -0.2}, {"order": "spins opposed in none of the Pu–Pu pairs at 3.91 Å, none at 4.07 Å, all at 7.48 Å and all at 8.26 Å", "energy_meV_per_magnetic_atom": -0.2}, {"order": "spins opposed in none of the Pu–Pu pairs at 3.91 Å, none at 4.07 Å, all at 7.48 Å and none at 8.26 Å", "energy_meV_per_magnetic_atom": -0.1}, {"order": "parallel spins", "energy_meV_per_magnetic_atom": 0}, {"order": "spins opposed in all of the Pu–Pu pairs at 3.91 Å, half at 4.07 Å, half at 7.48 Å and half at 8.26 Å", "energy_meV_per_magnetic_atom": 13.8}]}, "structure": {"cell": {"a": 8.129, "b": 3.906, "c": 10.675, "beta": 105.2}, "sites": [["K", "2e", 0.2499, 0.25, 0.2887], ["Pu", "2e", 0.6541, 0.25, 0.1538], ["Ge", "2e", 0.13, 0.25, 0.5609], ["S", "2e", 0.0879, 0.25, 0.7662], ["S", "2e", 0.5938, 0.25, 0.8867], ["S", "2e", 0.6717, 0.25, 0.4214]], "relaxed_in": "r²SCAN+rVV10", "starting_structure": "a calculated one from the Alexandria database"}, "ground_state": {"method": "r²SCAN+rVV10", "program": "dft", "energy_above_hull_meV_per_atom": 85}, "notes_on_the_results": {"notes": ["By their coarse meshes of k-points, the list's energies can be several meV off.", "The magnetic order is undecided, since the lowest states are too close to rank with confidence. One of them has opposed spins and no net moment, and the values are for another.", "No state is clearly lower than this one, of those found from ten collinear starts. The list's distances and energies, per Pu, are from rougher runs with fewer k-points, on the structure relaxed from parallel spins. With the full k-points, and relaxed only where that promised a gain, the best other state lies 0.1 meV per Pu lower. That is so slight that parallel spins are shown by convention. The list leaves out further states, from +8.0 up.", "A run with spin–orbit coupling can settle in several states, so it was started both afresh and from the saved density of a run without the coupling. The start from the density gives the values with the coupling, since it ended 29 meV per Pu atom below the fresh start, which had a gap of 0.35 eV. These starts can't rule out a still lower state. Each run that read the density was on the DFT code, and its time includes a repeat of the run that saved it."]}}